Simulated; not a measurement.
{"formula": "Cu2GaCrO4", "space_group": "P-3m1", "property": "infrared spectrum", "method": {"name": "r²SCAN+U (U = 1 eV on Cr), from the harmonic vibrations at Γ and the Born charges, with those charges from Berry phases, and with the electronic permittivity in HSE06", "program": "dft", "known_error": "In our tests of r²SCAN on 200 measured infrared and Raman lines of 41 crystals, half of the frequencies were within 1.6% and nine in ten within 7%, soft ones worst, but no intensity was compared with a measurement; none of those tests was on a magnet."}, "notes": ["By symmetry, the optical modes are 3A1g + 3Eg, seen in Raman spectra alone; and 4A2u + 4Eu, seen in infrared spectra alone.", "Only a few kinds of bond are examined in naming a mode's motion, so it may also stretch others.", "The magnetic order has less symmetry than the atoms, and the modes are averaged over its domains, so any splitting that it causes is left out.", "The lines are at their harmonic, transverse frequencies. Stability away from Γ wasn't calculated. Intensities are areas, averaged over directions and for a mole of the formula as it's written. A relative one has the largest as 100, and is null where symmetry forbids the line. Brackets give the direction of the field that is absorbed. Only the main shares of the kinetic energy are given.", "The remaining notes are on the crystal's structure and ground state.", "In our tests on oxides, the gap in r²SCAN with a U missed measured ones by 0.5 eV on average, and was about as often too wide as too narrow.", "r²SCAN+U can choose the wrong magnetic order, or give one to a crystal that really has none."], "caution": "Some of these results are doubtful; see the notes after them.", "values": {"infrared_active_lines": 8, "strongest_line_cm-1": 501, "its_intensity_km_per_mol": 1816, "total_intensity_km_per_mol": 4281, "highest_polar_longitudinal_frequency_cm-1": 771, "lines": [{"frequency_cm-1": 56, "symmetry": "Eu (⊥ c)", "relative_intensity": 0, "raman_active": false, "kinetic_energy": "Ga 36%, O 32%, Cr 32%"}, {"frequency_cm-1": 108, "symmetry": "Eg", "relative_intensity": null, "raman_active": true, "kinetic_energy": "Cu 99%"}, {"frequency_cm-1": 139, "symmetry": "Eu (⊥ c)", "relative_intensity": 0, "raman_active": false, "kinetic_energy": "Cu 58%, Cr 18%, Ga 16%"}, {"frequency_cm-1": 245, "symmetry": "A2u (∥ c)", "relative_intensity": 0, "raman_active": false, "kinetic_energy": "Ga 49%, Cr 34%"}, {"frequency_cm-1": 253, "symmetry": "A1g", "relative_intensity": null, "raman_active": true, "kinetic_energy": "Cu 88%"}, {"frequency_cm-1": 367, "symmetry": "A2u (∥ c)", "relative_intensity": 1, "raman_active": false, "kinetic_energy": "Cu 46%, Cr 34%, Ga 19%"}, {"frequency_cm-1": 376, "symmetry": "Eu (⊥ c)", "relative_intensity": 64, "raman_active": false, "kinetic_energy": "O 73%, Ga 25%"}, {"frequency_cm-1": 380, "symmetry": "Eg", "relative_intensity": null, "raman_active": true, "kinetic_energy": "O 99%"}, {"frequency_cm-1": 467, "symmetry": "Eg", "relative_intensity": null, "raman_active": true, "kinetic_energy": "O 100%"}, {"frequency_cm-1": 501, "symmetry": "Eu (⊥ c)", "relative_intensity": 100, "raman_active": false, "kinetic_energy": "O 66%, Cr 34%"}, {"frequency_cm-1": 646, "symmetry": "A2u (∥ c)", "relative_intensity": 69, "raman_active": false, "kinetic_energy": "O 81%", "motion": "stretches Cu–O"}, {"frequency_cm-1": 712, "symmetry": "A1g", "relative_intensity": null, "raman_active": true, "kinetic_energy": "O 99%", "motion": "stretches Cu–O"}, {"frequency_cm-1": 726, "symmetry": "A2u (∥ c)", "relative_intensity": 2, "raman_active": false, "kinetic_energy": "O 83%", "motion": "stretches Cu–O"}, {"frequency_cm-1": 758, "symmetry": "A1g", "relative_intensity": null, "raman_active": true, "kinetic_energy": "O 89%", "motion": "stretches Cu–O"}]}, "structure": {"cell": {"a": 2.969, "c": 11.415}, "sites": [["Cu", "2d", "1/3", "2/3", 0.2505], ["Ga", "1a", 0, 0, 0], ["Cr", "1b", 0, 0, 0.5], ["O", "2d", "1/3", "2/3", 0.0883], ["O", "2d", "1/3", "2/3", 0.4112]], "relaxed_in": "r²SCAN+U (U = 1 eV on Cr)", "starting_structure": "a calculated one from the Open Quantum Materials Database"}, "ground_state": {"method": "r²SCAN+U", "program": "dft", "energy_above_hull_meV_per_atom": 0, "magnetic_order": "antiferromagnetic"}, "notes_on_the_results": {"notes": ["Those differ slightly, which adds to the error of any difference between the runs, and can by itself fail a check.", "The field's k-mesh was a little too coarse. So HSE06's response is corrected by half of the change that PBEsol+U shows from that mesh to a converged one, since HSE06's electronic permittivity changed by about that share in our tests. Uncorrected, the mean electronic permittivity is 5.12. In our tests HSE06's electronic permittivity was 5% below the measured one in MnO, and 7 to 25% below PBEsol+U's in four oxides.", "The Born charges, as means over directions and each element's atoms, are 0.94 for Cu, 3.34 for Ga, 3.03 for Cr and −2.06 for O. A line's dipole needn't follow from the mean Born charges, since their principal values run from 0.64 to 1.54 for Cu, from 1.79 to 3.65 for Cr and from −2.47 to −1.54 for O.", "The remaining notes are on the crystal's structure and ground state.", "In its magnetic order, a distortion shifts atoms by up to 0.01 Å, which is averaged out in the structure that is given."]}, "run_times": {"this_property": ["r²SCAN+U finite-difference Γ-point phonons with their ground state (32 atoms, 48 k-points, spin-polarised): 12 min on 16 vCPUs (AMD EPYC).", "r²SCAN+U single point with Berry-phase polarisation, 25 runs (32 atoms, 150 k-points, spin-polarised): 41 s to 3.0 min each on 16 vCPUs, summing to 56 min.", "HSE06 single point (32 atoms, 12 k-points, spin-polarised): 48 s on 16 vCPUs (AMD EPYC).", "HSE06 DFPT permittivity and Born charges with their ground state (32 atoms, 12 k-points, spin-polarised): 77 min on 32 vCPUs (Intel Xeon).", "PBEsol+U single point (32 atoms, 35 k-points, spin-polarised): 23 s on 4 vCPUs (AMD EPYC).", "PBEsol+U single point (32 atoms, 120 k-points, spin-polarised): 22 s on 16 vCPUs (AMD EPYC).", "PBEsol+U single point with band energies, 2 runs (32 atoms, 120 k-points, spin-polarised): 42 s (bands at 53 k-points) and 54 s (bands at 74 k-points) on 16 vCPUs (AMD EPYC).", "PBEsol+U DFPT permittivity and Born charges with their ground state (32 atoms, 12 k-points, spin-polarised): 3.4 min on 16 vCPUs (AMD EPYC).", "PBEsol+U DFPT permittivity and Born charges with their ground state (32 atoms, 64 k-points, further k-points of its own for the field's response, spin-polarised): 4.7 min on 16 vCPUs (AMD EPYC).", "Together these used 62 vCPU-hours."]}}